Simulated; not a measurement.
{"formula": "CdZnAsBr", "space_group": "R3m", "property": "optical response and colour of a metal", "method": {"name": "r²SCAN+rVV10", "program": "dft", "known_error": "In our tests on 21 metals, its reflectance near 633 nm missed the measured one by 4 percentage points in the median, but by 19 to 28 in copper, TiN and AuAl₂, and in an earlier test by 38 in VN."}, "notes": ["The spectrum is that of independent particles, without local fields or spin–orbit coupling. The free electrons' damping isn't calculated, but taken as 0.1 eV. The transitions between bands are smeared by 0.1 eV, and their lifetimes, which would smooth peaks and dips, are left out.", "A reflectance is a flat surface's at normal incidence, and the colour is that of its mirror reflection in daylight. They and ε are means over polarisations. The film is free-standing and has that mean ε, and the sunlight is AM1.5G. The sphere is far smaller than the wavelength, and a value for a range is a mean over photon energy."], "caution": "Some of these results are doubtful; see the notes after them.", "structure": {"cell": {"a": 4.151, "c": 21.685}, "sites": [["Cd", "3a", 0, 0, 0], ["Zn", "3a", 0, 0, 0.4533], ["As", "3a", 0, 0, 0.1165], ["Br", "3a", 0, 0, 0.5996]], "relaxed_in": "r²SCAN+rVV10", "starting_structure": "a calculated one from the Alexandria database"}, "values": {"unscreened_plasma_energy_of_free_electrons_eV": null, "polarisation_of_plasmon_and_onset": "none, as they are those of the mean ε", "lowest_plasmon_eV": null, "interband_onset_eV": null, "reflectance_percent": {"450 nm": 26, "550 nm": 26, "633 nm": 27, "650 nm": 26}, "permittivity_at_633_nm": {"ε1": 9.7, "ε2": 1.6}, "interband_ε2": {"0.5 eV": 1.1, "0.75 eV": 0.67, "1 eV": 0.48, "1.25 eV": 0.39, "1.5 eV": 0.31, "2 eV": 2.0, "3 eV": 3.2, "5 eV": 5.6}, "colour_CIELAB": {"L*": 58, "a*": 1, "b*": -1, "C*": 1}, "sunlight_absorbed_by_an_opaque_piece_percent": 76, "daylight_through_a_10_nm_film_percent": 68, "width_of_hyperbolic_range_eV": 0.0, "absorption_of_a_small_sphere_in_water_um2_per_um3": {"400 to 700 nm": 3.9, "700 to 1350 nm": 0.42}, "mean_interband_ε2_from_800_to_2500_nm": 0.54}, "ground_state": {"method": "r²SCAN+rVV10", "program": "dft", "energy_above_hull_meV_per_atom": 61, "magnetic_order": "none"}, "notes_on_the_results": {"notes": ["In this method it is a semimetal, whose few free carriers depend on how the Fermi level is smeared. Their plasma energy comes out about 0.2 eV (0.2 across c and 0.1 along c), which is too rough to count as a value, and the plasmon gets none either.", "Up to 8 eV, the mean ε₂ of the transitions between bands has local peaks of 14 at 4.4 eV and 7.7 at 5.9 eV. It is already over 1 at 0.3 eV, the lowest energy that is looked at, so no onset is given. But it falls under 1 higher up. Counting only energies below 5 eV, it stays there longest from 0.54 eV, and that stretch ends at 1.90 eV.", "At 633 nm, depending on the polarisation, it reflects 28% across c and 24% along c, a contrast of 4 points.", "Between 0.5 and 5 eV, a small sphere of it in water absorbs with its most prominent peak at 4.82 eV, where its cross-section for each volume is 73 μm² per μm³ and ε is −1.4 + 3.9i for the polarisation that absorbs most. The sphere's plasmon needs ε₁ near −3.5 and a small ε₂.", "From 5.98 eV to 6.60 eV, ε₁ is negative for one polarisation and positive for another, and that is the widest of several such stretches. But to count as hyperbolic it has to be larger in size than ε₂ in both, and no such range is 0.05 eV wide. Within that stretch it comes nearest at 6.50 eV, where ε is −0.70 + 5.5i across c and 0.92 + 7.1i along c.", "The remaining notes are on the crystal's structure and ground state.", "The crystal's strongest bonds, judged by their lengths, formed layers before its relaxation, and now form a three-dimensional network.", "The ground state's bands, in r²SCAN+rVV10, touch or overlap only slightly, and that functional can close a real gap."]}, "run_times": {"this_property": ["r²SCAN+rVV10 single point with independent-particle optics (4 atoms, 578 k-points, 289-point k-mesh for the optics, 59 bands, k·p interpolation between the k-points): 51 s on 4 vCPUs (Intel Xeon)."]}}